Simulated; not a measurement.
{"formula": "SrCa2CuF8", "space_group": "P-1", "property": "refractive index and optical absorption", "method": {"name": "r²SCAN by independent particles, moved to HSE06's gap, without excitons, local fields, phonons or spin–orbit coupling", "program": "dft", "known_error": "We have no test on magnets, and in our tests on 54 other crystals with direct gaps over 1.2 eV, it missed the refractive index measured below the gap by 3% on average."}, "notes": ["The onsets share the error of HSE06's gap. In our tests on 44 magnetic insulators of 3d metals, HSE06 missed the measured gap, mostly an edge of absorption, by 0.7 eV on average, and was usually too wide.", "The remaining notes are on the crystal's structure and ground state.", "r²SCAN can choose the wrong magnetic order, or give one to a crystal that really has none."], "caution": "Some of these results are doubtful; see the notes after them.", "structure": {"cell": {"a": 3.951, "b": 5.484, "c": 7.743, "alpha": 84.61, "beta": 88.91, "gamma": 85.35}, "sites": [["Sr", "1a", 0, 0, 0], ["Ca", "2i", 0.489, 0.4789, 0.2587], ["Cu", "1b", 0, 0, 0.5], ["F", "2i", 0.033, 0.3254, 0.7625], ["F", "2i", 0.0556, 0.1805, 0.2841], ["F", "2i", 0.3959, 0.7649, 0.4794], ["F", "2i", 0.506, 0.7377, 0.9827]], "relaxed_in": "r²SCAN", "starting_structure": "a calculated one from the Alexandria database"}, "values": {"refractive_index_at_long_wavelengths": 1.45, "electronic_permittivity": 2.1, "refractive_index_at_589_nm": 1.46, "refractive_index_at_589_nm_by_polarisation": {"at 42° from b": 1.43, "at 36° from c": 1.46, "at 48° from a": 1.47}, "birefringence_at_long_wavelengths": 0.037, "birefringence_at_589_nm": 0.039, "abbe_number": 100, "onset_of_direct_absorption_at_1_per_μm_eV": 5.55, "onset_above_band_gap_eV": 0.14, "onset_of_direct_absorption_at_10_per_μm_eV": 7.87, "direct_absorption_at_589_nm_per_μm": 0, "efficiency_of_an_ideal_solar_cell_0.5_μm_thick_by_direct_absorption_percent": 0.0}, "ground_state": {"method": "r²SCAN", "program": "dft", "energy_above_hull_meV_per_atom": 57, "magnetic_order": "ferromagnetic", "kind_of_order_is_decided_in_this_method": false}, "notes_on_the_results": {"notes": ["Every transition is moved up by 3.28 eV, which makes the least direct gap 5.46 eV, as in HSE06. The band gap in HSE06 is 5.41 eV, and without a phonon or the flip of a spin nothing is absorbed between the two.", "The transition across r²SCAN's least direct gap, at Γ, is forbidden or nearly so: its Kane energy 2|p|²/m is under 0.01 eV. No transition at that point up to 3.0 eV higher has a mean Kane energy of 1 eV.", "Some polarisation reaches 1 per μm at 5.49 eV, and each has done so by 9.86 eV. But they don't all reach it at once until 10.47 eV.", "Up to 12 eV, the mean ε₂, smoothed, has peaks of 0.42 at 8.1 eV and 0.82 at 9.5 eV.", "The shift exceeds the gap that it corrects, so the strength of the absorption near the edge is uncertain. Where that absorption is strong, the index is uncertain too, even at long wavelengths. In a magnet one shift for all transitions is crude, and those within an ion's own shell, which colour many such crystals, are missing.", "The remaining notes are on the crystal's structure and ground state.", "The magnetic order is undecided, since the lowest states are too close to rank with confidence.", "Without a U, the gap in r²SCAN of a compound with moments on an open d shell can be several times too narrow."]}, "run_times": {"this_property": ["HSE06 single point with band energies (12 atoms, 48 k-points, bands at 6 k-points, spin-polarised): 39 s on 16 vCPUs (AMD EPYC).", "r²SCAN single point with independent-particle optics, 2 runs (12 atoms, 240 k-points, spin-polarised): 45 s (1 k-point for the optics, 33 empty bands) and 8.3 min (52 empty bands) on 16 vCPUs (AMD EPYC).", "Together these used 2.6 vCPU-hours."]}}